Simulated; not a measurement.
{"material": "amorphous SiO₂/largely crystalline HfO₂ with an oxide layer of 75% Bi and 25% La", "family": "dipole layers between amorphous silica and largely crystalline hafnia", "design": {"dopant": "La", "codopant": "Bi", "share": 75}, "added_cations_1e14_per_cm2": {"Bi": 5.44, "La": 1.81}, "method": "Learned potentials made this structure. NEP89 quenched the two films, and PET-MAD relaxed them, and then, with every mass set to 25 u, melted the middle of the stack at 5000 K, held it at 3200 K for 4.5 ps, cooled it to 1400 K in 9 ps and then to 100 K, and relaxed it. r²SCAN at 500 eV (PAW, Γ point, dipole correction) then relaxed it for up to 12 steps, towards 0.12 eV/Å. Atoms tagged 0 stayed where the potentials put them, and those tagged 2 moved as one body. The undoped stacks' and crystalline oxides' values were calculated beforehand in the DFT code, with the same PAW files. A threshold shift is the vacuum step of a blank, which is the same stack with a layer of HfO₂, less this stack's.", "check_against_measurements": "This method missed its check: for six elements, differences between mean shifts were 0.32 V off, where 0.25 was allowed and predicting no change gives 0.44. That supports a large change's direction, and not its size. The other quantities are unchecked. No measured shift was compared for Bi.", "limits": "There is no silicon channel, gate metal or fixed charge, and the layer was put at the interface by hand. The potentials have no explicit long-range electrostatics. PET-MAD's energies favour large dipoles more than r²SCAN's do, so it probably exaggerates differences between layers. The slab's free faces can set its gap. The melt's height is fixed by an assumed volume for each oxide, which the added thickness mostly repeats.", "note": "This is one small glass. Its step scatters from glass to glass by 0.6 to 1.2 V, depending on the layer, so only the mean of many is a prediction. A state's shares are as the DFT code divides it among the atoms, and another division would give other shares.", "zero_of_the_shifts": "The blank only adds HfO₂ to HfO₂, which should shift nothing, yet its vacuum step lies 0.26 ± 0.05 V from that of the stack with no layer, for an unknown cause. So the zero of these shifts is unsure by about that much, and those from the blank were mostly more negative than the measured ones.", "threshold_shift_of_all_cells_V": {"mean": -0.705, "standard_error": 0.06, "cells": 126, "mean_from_the_stack_with_no_layer": -0.448}, "r2SCAN": {"vacuum_step_hafnia_less_silica_eV": -0.164, "slab_gap_eV": 3.506, "highest_filled_state_shares": {"O": 0.88, "Si": 0.0, "Hf": 0.03, "Bi": 0.08, "La": 0.01}, "lowest_empty_state_shares": {"O": 0.46, "Si": 0.02, "Hf": 0.05, "Bi": 0.45, "La": 0.01}, "threshold_shift_V": -1.455, "largest_force_left_eV_per_angstrom": 0.103, "dopants": {"Bi": {"effective_coordination_number": 3.59, "oxygen_bond_angstrom": 2.183, "share_of_its_oxygens_on_Si": 0.52, "share_of_its_oxygens_on_Hf": 0.43}, "La": {"effective_coordination_number": 6.4, "oxygen_bond_angstrom": 2.487, "share_of_its_oxygens_on_Si": 0.43, "share_of_its_oxygens_on_Hf": 0.5}}, "Si_O_Si_bridges": 41, "oxygens_on_one_Si": 14, "O_O_bonds": 0}, "structure_from_the_learned_potentials": {"cell_angstrom": [10.5, 10.5, 30.0], "elements": "O O O O O O Si Si O Si Si O Si Si O O O Si O O O O O Si O Si O O O O O O Si O O Si Si Si O Si O O O O Si O O O Si O O Si Si Si O Si O O O Si O Si O O O Si O O O Si O O O Hf O Hf O O Hf O O O O O Hf Hf O O O O O O Hf O Hf O O O O Hf O O O O O O Hf Hf Hf Hf O O Hf O O O Hf Hf O O O Hf O O O Hf Hf Hf O Hf O O O Hf Hf O O Hf O O O O O Hf O Bi O Bi Bi O La Bi O O O O O O O Bi La O O Bi", "tags": "01001011010111000000111110000110010111011001010100001110001000111111111121122112221212221211211211112221111212112222212221212222212112111211211111111111111111111111", "positions_angstrom": [[6.141, 8.973, 7.625], [0.965, 6.051, 12.176], [9.391, 1.949, 9.385], [10.166, 5.298, 6.579], [0.825, 7.608, 10.104], [6.963, 2.756, 8.738], [8.325, 3.215, 9.558], [10.375, 2.93, 14.184], [1.742, 6.793, 5.807], [4.298, 8.488, 10.723], [8.683, 5.002, 7.185], [8.762, 0.378, 11.427], [10.45, 6.002, 13.472], [5.903, 2.63, 16.047], [5.403, 3.307, 6.78], [3.148, 7.397, 7.984], [1.824, 9.548, 8.308], [3.17, 6.574, 6.579], [3.683, 3.306, 8.758], [4.172, 9.455, 9.375], [2.97, 7.72, 11.312], [8.877, 6.089, 12.912], [8.43, 8.271, 11.58], [3.353, 3.941, 10.282], [5.232, 7.282, 10.281], [0.199, 6.823, 6.33], [8.494, 9.266, 6.901], [4.538, 7.1, 5.851], [6.724, 8.22, 5.33], [2.768, 2.767, 11.216], [2.812, 3.517, 13.716], [7.877, 6.436, 6.964], [0.592, 8.653, 8.895], [2.391, 5.286, 10.161], [10.077, 9.801, 9.379], [9.036, 0.43, 9.812], [4.644, 7.97, 16.004], [5.894, 8.849, 13.302], [7.638, 0.006, 9.14], [7.76, 6.856, 12.044], [3.475, 7.026, 15.38], [3.407, 5.007, 6.831], [8.854, 4.558, 8.759], [0.446, 7.196, 14.414], [5.357, 8.448, 6.268], [10.449, 4.562, 14.203], [4.016, 9.436, 6.61], [2.579, 0.866, 13.236], [8.147, 7.855, 6.119], [7.968, 3.675, 6.5], [6.979, 1.038, 6.792], [7.304, 10.127, 7.613], [2.236, 2.368, 12.736], [5.636, 5.736, 10.212], [9.843, 9.725, 13.507], [4.506, 4.257, 7.747], [0.11, 7.644, 7.732], [5.345, 5.358, 8.66], [4.969, 9.248, 12.008], [3.329, 9.028, 8.059], [9.567, 7.525, 5.351], [6.842, 2.643, 7.128], [8.034, 3.383, 11.128], [5.128, 8.941, 14.709], [6.714, 1.34, 16.544], [8.642, 9.626, 12.479], [4.74, 4.587, 10.969], [0.503, 2.278, 15.539], [7.122, 5.887, 10.906], [1.802, 6.61, 10.921], [8.806, 2.457, 14.069], [0.601, 2.472, 12.79], [10.387, 3.621, 24.668], [3.492, 9.211, 19.327], [10.382, 5.299, 21.013], [10.386, 10.311, 23.143], [5.136, 9.193, 22.855], [6.889, 5.459, 20.985], [5.035, 6.536, 20.571], [5.135, 6.471, 22.656], [5.136, 3.941, 22.846], [6.884, 3.622, 24.665], [6.47, 4.004, 16.842], [8.636, 9.196, 22.85], [5.141, 1.505, 20.559], [6.886, 5.06, 23.136], [10.388, 6.427, 24.608], [10.384, 1.178, 24.62], [6.875, 0.119, 20.958], [1.635, 9.191, 22.851], [1.855, 5.286, 19.038], [3.378, 5.247, 21.061], [1.635, 7.719, 24.24], [1.708, 0.06, 18.864], [3.403, 3.964, 19.415], [8.637, 3.946, 22.854], [1.667, 8.107, 18.98], [3.347, 7.729, 20.723], [5.079, 2.858, 18.987], [6.797, 9.661, 19.184], [5.144, 1.22, 22.659], [8.636, 6.473, 22.653], [3.383, 8.867, 24.67], [5.029, 0.191, 18.983], [3.386, 10.493, 20.969], [7.206, 9.859, 13.291], [6.737, 4.109, 19.1], [1.636, 2.472, 24.244], [8.836, 6.442, 20.45], [5.135, 7.72, 24.242], [10.014, 6.41, 18.498], [2.03, 2.663, 18.54], [10.388, 5.058, 23.137], [3.386, 6.424, 24.612], [1.64, 6.468, 22.654], [10.384, 8.868, 24.667], [3.386, 10.305, 23.142], [10.418, 9.217, 19.395], [6.885, 6.428, 24.611], [6.886, 8.869, 24.668], [8.637, 1.226, 22.659], [1.63, 1.421, 20.44], [1.638, 3.939, 22.85], [6.128, 3.054, 14.464], [3.387, 3.618, 24.667], [3.387, 5.057, 23.137], [8.635, 7.723, 24.238], [5.137, 2.474, 24.241], [3.388, 1.176, 24.611], [8.735, 1.801, 20.436], [1.632, 1.219, 22.662], [10.434, 7.831, 20.855], [7.321, 9.217, 17.215], [6.886, 10.311, 23.144], [8.369, 7.373, 17.522], [10.405, 0.105, 20.921], [6.869, 2.686, 20.721], [8.636, 2.473, 24.245], [8.519, 3.231, 18.912], [0.051, 2.614, 20.424], [6.89, 1.179, 24.619], [1.644, 9.683, 15.552], [1.744, 4.95, 16.435], [1.566, 6.625, 20.531], [9.929, 8.824, 17.397], [7.248, 2.204, 12.747], [8.669, 0.424, 18.852], [1.494, 9.42, 13.531], [8.585, 0.329, 16.647], [3.335, 2.55, 20.852], [2.317, 1.181, 16.575], [3.466, 4.615, 15.349], [8.365, 8.326, 19.594], [3.925, 8.758, 17.248], [8.653, 6.214, 15.959], [5.507, 8.212, 19.586], [4.886, 5.356, 18.988], [5.967, 7.056, 16.4], [7.584, 5.971, 18.731], [0.261, 4.216, 18.076], [1.379, 7.433, 16.603], [6.528, 7.331, 13.069], [4.27, 2.517, 16.237], [6.885, 5.494, 15.229]]}, "structure_after_r2SCAN": {"cell_angstrom": [10.5, 10.5, 30.0], "elements": "O O O O O O Si Si O Si Si O Si Si O O O Si O O O O O Si O Si O O O O O O Si O O Si Si Si O Si O O O O Si O O O Si O O Si Si Si O Si O O O Si O Si O O O Si O O O Si O O O Hf O Hf O O Hf O O O O O Hf Hf O O O O O O Hf O Hf O O O O Hf O O O O O O Hf Hf Hf Hf O O Hf O O O Hf Hf O O O Hf O O O Hf Hf Hf O Hf O O O Hf Hf O O Hf O O O O O Hf O Bi O Bi Bi O La Bi O O O O O O O Bi La O O Bi", "tags": "01001011010111000000111110000110010111011001010100001110001000111111111121122112221212221211211211112221111212112222212221212222212112111211211111111111111111111111", "positions_angstrom": [[6.141, 8.973, 7.625], [0.975, 5.951, 12.072], [9.391, 1.949, 9.385], [10.166, 5.298, 6.579], [0.846, 7.613, 10.094], [6.963, 2.756, 8.738], [8.329, 3.218, 9.552], [10.249, 2.927, 13.984], [1.742, 6.793, 5.807], [4.294, 8.485, 10.704], [8.683, 5.002, 7.185], [8.816, 0.429, 11.404], [10.446, 6.0, 13.352], [5.933, 2.727, 15.766], [5.403, 3.307, 6.78], [3.148, 7.397, 7.984], [1.824, 9.548, 8.308], [3.17, 6.574, 6.579], [3.683, 3.306, 8.758], [4.172, 9.455, 9.375], [2.987, 7.696, 11.306], [8.91, 6.175, 12.738], [8.451, 8.358, 11.447], [3.363, 3.942, 10.267], [5.223, 7.283, 10.255], [0.199, 6.823, 6.33], [8.494, 9.266, 6.901], [4.538, 7.1, 5.851], [6.724, 8.22, 5.33], [2.752, 2.738, 11.134], [2.664, 3.647, 13.543], [7.877, 6.436, 6.964], [0.592, 8.653, 8.895], [2.443, 5.303, 10.09], [10.077, 9.801, 9.379], [9.046, 0.436, 9.799], [4.661, 8.013, 15.735], [5.927, 8.933, 13.18], [7.638, 0.006, 9.14], [7.789, 6.94, 11.9], [3.485, 7.142, 15.034], [3.407, 5.007, 6.831], [8.854, 4.558, 8.759], [0.507, 7.212, 14.227], [5.357, 8.448, 6.268], [10.316, 4.556, 14.064], [4.016, 9.436, 6.61], [2.531, 0.98, 13.296], [8.147, 7.855, 6.119], [7.968, 3.675, 6.5], [6.979, 1.038, 6.792], [7.304, 10.127, 7.613], [2.164, 2.415, 12.651], [5.638, 5.741, 10.202], [9.859, 9.709, 13.47], [4.506, 4.257, 7.747], [0.11, 7.644, 7.732], [5.345, 5.358, 8.66], [4.978, 9.322, 11.913], [3.329, 9.028, 8.059], [9.567, 7.525, 5.351], [6.842, 2.643, 7.128], [8.003, 3.441, 11.098], [5.138, 9.092, 14.551], [6.762, 1.449, 16.238], [8.683, 9.663, 12.42], [4.754, 4.585, 10.969], [0.336, 2.264, 15.346], [7.15, 5.932, 10.802], [1.826, 6.591, 10.882], [8.707, 2.394, 13.863], [0.527, 2.484, 12.614], [10.422, 3.877, 24.24], [3.514, 9.424, 18.947], [10.404, 5.524, 20.573], [10.42, 10.568, 22.715], [5.17, 9.449, 22.428], [6.906, 5.697, 20.57], [5.069, 6.772, 20.151], [5.17, 6.727, 22.229], [5.171, 4.198, 22.419], [6.918, 3.878, 24.238], [6.532, 4.112, 16.507], [8.67, 9.453, 22.422], [5.153, 1.745, 20.133], [6.92, 5.316, 22.709], [10.422, 6.684, 24.18], [10.418, 1.434, 24.192], [6.953, 0.393, 20.485], [1.669, 9.448, 22.423], [1.865, 5.548, 18.638], [3.422, 5.483, 20.632], [1.669, 7.975, 23.812], [1.748, 0.272, 18.469], [3.422, 4.221, 18.979], [8.671, 4.202, 22.426], [1.673, 8.349, 18.628], [3.382, 7.962, 20.326], [5.102, 3.093, 18.588], [6.816, 9.906, 18.711], [5.178, 1.476, 22.231], [8.67, 6.73, 22.226], [3.417, 9.124, 24.242], [5.033, 0.416, 18.562], [3.415, 10.76, 20.558], [7.244, 9.919, 13.198], [6.754, 4.332, 18.729], [1.67, 2.728, 23.817], [8.849, 6.708, 20.047], [5.169, 7.977, 23.815], [10.033, 6.668, 18.18], [2.053, 2.846, 18.203], [10.422, 5.314, 22.709], [3.421, 6.681, 24.184], [1.674, 6.725, 22.226], [10.418, 9.125, 24.239], [3.42, 10.562, 22.714], [10.41, 9.451, 18.986], [6.919, 6.684, 24.183], [6.92, 9.126, 24.241], [8.671, 1.482, 22.231], [1.694, 1.64, 20.019], [1.672, 4.195, 22.422], [6.101, 3.146, 14.165], [3.421, 3.875, 24.239], [3.421, 5.314, 22.709], [8.669, 7.98, 23.811], [5.172, 2.73, 23.813], [3.423, 1.433, 24.184], [8.712, 1.961, 20.025], [1.666, 1.475, 22.234], [10.443, 8.091, 20.476], [7.332, 9.349, 16.784], [6.92, 10.568, 22.716], [8.403, 7.563, 17.128], [10.424, 0.387, 20.499], [6.891, 2.925, 20.329], [8.67, 2.73, 23.818], [8.521, 3.404, 18.508], [0.066, 2.872, 19.897], [6.924, 1.435, 24.191], [1.715, 9.684, 15.422], [2.019, 4.927, 16.16], [1.578, 6.881, 20.134], [9.949, 9.006, 17.0], [7.116, 2.17, 12.563], [8.743, 0.61, 18.407], [1.522, 9.389, 13.45], [8.675, 0.432, 16.171], [3.366, 2.814, 20.44], [2.315, 1.347, 16.178], [3.636, 4.755, 14.992], [8.362, 8.56, 19.193], [3.982, 8.744, 17.012], [8.709, 6.383, 15.596], [5.577, 8.472, 19.264], [4.92, 5.596, 18.553], [5.989, 7.092, 16.042], [7.629, 6.152, 18.326], [0.176, 4.228, 18.019], [1.442, 7.338, 16.454], [6.551, 7.419, 12.916], [4.308, 2.658, 15.944], [6.977, 5.563, 14.899]]}, "run_times": ["melt and quench of 2 cells with the learned potential PET-MAD, 64 runs (164 atoms): 2,636 to 8,797 s each on 4 vCPUs (AMD EPYC, Intel Xeon).", "r²SCAN relaxation, 127 runs (164 atoms): 116 to 1,249 s each on 16 vCPUs (AMD EPYC, Intel Xeon).", "HSE06 single point, 4 runs (164 atoms): 659 to 1,110 s each on 16 vCPUs (Intel Xeon)."]}